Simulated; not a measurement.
{"formula": "U2ZrS5", "space_group": "Pnma", "property": "magnetic ground state among collinear orders", "method": {"name": "r²SCAN", "program": "dft", "known_error": "On compounds of Ce, Yb and the actinides in our tests, it told rightly whether a magnet has a net moment or is an antiferromagnet in 29 of 41, and gave moments to 30 of 43 that have no magnetic order."}, "notes": ["The moments are spins alone, and a site's is that within a sphere whose radius is about 0.4 of its atom's shortest bond.", "A label such as S2 counts that element's sites, in the structure's order.", "The values with spin–orbit coupling rest on a further run, with no atom moved and the spins started along c. All the others leave it out. A small change in an actinide's spin doesn't show that the coupling matters little.", "The polarisation is averaged over about 0.1 eV.", "A partly filled 5f shell has several states in r²SCAN, and a calculation can end in one that is up to 0.1 eV per atom above the lowest, with another gap and another ranking of the magnetic orders.", "The moments on uranium are the spins alone, without the orbital moment, which opposes the spin and is usually as large or larger. The real moments on uranium, and their order, may be quite different, or they may vanish.", "r²SCAN can give a metal moments that are too large, or that the real one lacks, and can choose the wrong order."], "caution": "Some of these results are doubtful; see the notes after them.", "values": {"magnetic_order": "ferromagnetic", "kind_of_order_is_decided_in_this_method": false, "net_moment_μB_per_formula_unit": 6.0, "magnetisation_T": 0.41, "site_moments_μB": {"U": 2.57, "Zr": 0.08, "S2": -0.04}, "spin_polarisation_at_fermi_level_percent": 76, "with_spin_orbit": {"sizes_of_spin_moments_μB": {"U": 2.42}, "net_spin_moment_μB_per_formula_unit": 5.73}, "without_it_on_the_same_k_points": {"sizes_of_spin_moments_μB": {"U": 2.56}, "net_spin_moment_μB_per_formula_unit": 5.99}, "list_of_orders": [{"order": "parallel spins", "energy_meV_per_magnetic_atom": 0}, {"order": "spins opposed in none of the U–U pairs at 4.06 Å, half at 4.18 Å, none at 5.65 Å and half at 5.74 Å", "energy_meV_per_magnetic_atom": 3.6}, {"order": "spins opposed in half of the U–U pairs at 4.06 Å, none at 4.18 Å, half at 5.65 Å and none at 5.74 Å", "energy_meV_per_magnetic_atom": 6.0}, {"order": "spins opposed in none of the U–U pairs at 4.06 Å, all at 4.18 Å, none at 5.65 Å and all at 5.74 Å", "energy_meV_per_magnetic_atom": 6.9}, {"order": "spins opposed in all of the U–U pairs at 4.06 Å, all at 4.18 Å, all at 5.65 Å and all at 5.74 Å", "energy_meV_per_magnetic_atom": 23}]}, "structure": {"cell": {"a": 11.658, "b": 7.863, "c": 7.397}, "sites": [["U", "8d", 0.1783, 0.0006, 0.03], ["Zr", "4c", 0.4945, 0.25, 0.0766], ["S", "4c", 0.2075, 0.25, 0.3167], ["S", "4c", 0.3168, 0.25, 0.8401], ["S", "4c", 0.4973, 0.25, 0.4463], ["S", "8d", 0.0885, 0.0367, 0.6647]], "relaxed_in": "r²SCAN", "starting_structure": "a calculated one from the Materials Project"}, "ground_state": {"method": "r²SCAN", "program": "dft", "energy_above_hull_meV_per_atom": 0}, "notes_on_the_results": {"notes": ["By their coarse meshes of k-points, the list's energies can be several meV off.", "The magnetic order is undecided, since the lowest states are too close to rank with confidence. One of them has opposed spins and no net moment, and the values are for another. The pairs that S bridges at over 140° are U–S–U at 5.65 Å (145 to 157°) and 5.74 Å (164°).", "This is the lowest state found from 16 collinear starts. The list's distances and energies, per U, are from rougher runs with fewer k-points, on the structure relaxed from parallel spins. With the full k-points, and relaxed only where that promised a gain, the best other state lies 3.7 meV per U higher. The list leaves out further states, from +12.9 up.", "The minority spin has a gap of 1.57 eV, with the Fermi level within 0.05 eV of its upper edge. r²SCAN puts the filled 5f levels of uranium too high and the empty ones too low, which can close a gap, and then makes its magnetic order and spin polarisation unreliable.", "The ground state's bands, in r²SCAN, touch or overlap only slightly, and that functional can close a real gap.", "Spin–orbit coupling takes the ground state's density of states at the Fermi level from 0.09 to 0.14 per eV per atom."]}}